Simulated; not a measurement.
{"formula": "BaPt2Cd4", "space_group": "P4_2/mnm", "property": "relaxed structure and formation energy", "method": {"name": "r²SCAN", "program": "our DFT code", "known_error": "On alloys and other crystals with few anions or none in our tests, it missed measured formation enthalpies by 0.05 eV per atom and volumes by 1.5% on average. Its competing phases and elements may have used any of our builds. Put on one zero, their energies agreed within 0.13 meV per atom in nine of ten, but about one magnetic run in fifty ended in another state."}, "notes": ["A learned potential took the relaxation's first steps, and DFT finished it. No distortion of lower symmetry was looked for, except any that an order of spins or orbitals brings, so the crystal may be unstable against one.", "The values with spin–orbit coupling rest on a further run, with no atom moved. All the others leave it out. In our tests on six compounds, our DFT code and VASP differed by 0.01 eV per atom on average in the coupling's effect on the formation energy.", "The hull is built from a list of measured and predicted phases of these elements, in the same method. Most of those were relaxed by a learned potential and then loosely by DFT, which in a few left the potential's cell as it was.", "In our tests the cohesive energies of 22 transition metals missed by 0.4 eV per atom on average, and a compound carries its elements' errors in proportion.", "The states at the Fermi level are averaged over about 0.1 eV.", "The formation energy is relative to bcc Ba, fcc Pt and hcp Cd.", "Our list of phases has no other structure of this formula, so none was compared."], "structure": {"cell": {"a": 8.449, "c": 4.451}, "sites": [["Ba", "2a", 0, 0, 0], ["Pt", "4f", 0.2789, 0.2789, 0], ["Cd", "8i", 0.1584, 0.5888, 0]], "relaxed_in": "r²SCAN", "before_relaxation": {"source": "a measured one from the Crystallography Open Database", "space_group": "P4_2/mnm", "cell": {"a": 8.372, "c": 4.462}, "sites": [["Ba", "2a", 0, 0, 0], ["Pt", "4f", 0.2776, 0.2776, 0], ["Cd", "8i", 0.1565, 0.5903, 0]]}}, "values": {"formation_energy_eV_per_atom": -0.545, "energy_above_hull_meV_per_atom": 0, "cohesive_energy_eV_per_atom": 3.07, "band_gap_eV": 0.0, "states_at_fermi_level_per_eV_per_atom": 0.33, "unenhanced_sommerfeld_coefficient_mJ_per_K2_per_mol_of_atoms": 0.78, "density_g_per_cm3": 10.22, "volume_Å3_per_atom": 22.69, "magnetic_order": "none", "formation_energy_with_spin_orbit_eV_per_atom": -0.517, "band_gap_with_spin_orbit_eV": 0.0, "states_at_fermi_level_with_spin_orbit_per_eV_per_atom": 0.34, "dimensions_of_bonding": 3, "is_polar": false, "nearest_neighbours_Å": {"Pt–Cd": 2.8, "Ba–Pt": 3.33}, "neighbours": {"Ba": "6 Pt (2 at 3.33 and 4 at 3.45 Å) and 12 Cd at 3.72 Å", "Pt": "6 Cd (4 at 2.80 and 2 at 2.81 Å) and 3 Ba (1 at 3.33 and 2 at 3.45 Å)", "Cd": "3 Pt (2 at 2.80 and 1 at 2.81 Å), 6 Cd (1 at 3.02, 1 at 3.07 and 4 at 3.11 Å) and 3 Ba at 3.72 Å"}, "lowest_mixture_of_other_formulas": [{"formula": "BaPt2Cd2", "space_group": "I4/mmm", "share_of_atoms": 0.51, "formation_energy_eV_per_atom": -0.647, "structure_is_from": "OQMD"}, {"formula": "BaPt2Cd9", "space_group": "I4_1/amd", "share_of_atoms": 0.49, "formation_energy_eV_per_atom": -0.35, "structure_is_from": "Alexandria"}], "energy_above_that_mixture_meV_per_atom": -43}, "measured": ["Measured at an unlisted temperature: a = 8.372 Å and c = 4.462 Å (Samal et al., Inorganic Chemistry, 2013; COD 4334058). The relaxed volume is 1.6% larger. In the measured cell, the relaxed fractional coordinates put every atom within 0.02 Å of its measured place.", "Measured: volume 22.34 Å³/atom (293 K, diffraction)."], "notes_on_the_results": {"notes": ["The relaxed crystal is itself among the listed phases, one from the Materials Project, and the Materials Project or the COD lists a sample in its space group.", "No lower state came from starting with parallel spins."]}, "run_times": {"relaxation_and_ground_state": ["Our DFT code, r²SCAN single point, 5 runs (14 atoms): from 14 s (108 k-points, light settings) to 32 s (300 k-points) on 4 vCPUs (AMD EPYC), summing to 2.0 min.", "Our DFT code, r²SCAN relaxation (14 atoms, 160 k-points, 4 steps): 15 s on 16 vCPUs (AMD EPYC).", "Our DFT code, r²SCAN single point with band energies (14 atoms, 160 k-points, bands at 93 k-points): 20 s on 16 vCPUs (AMD EPYC).", "Our DFT code, r²SCAN single point with density of states (14 atoms, 64 k-points, 512-point k-mesh for the density of states): 15 s on 16 vCPUs (AMD EPYC).", "Our DFT code, r²SCAN+SOC single point with density of states (14 atoms, 64 k-points, 512-point k-mesh for the density of states): 37 s on 16 vCPUs (AMD EPYC).", "Together these used 31 vCPU-minutes."]}}